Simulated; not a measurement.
{"formula": "Ba3CuSb2O9", "space_group": "C2/m", "property": "magnetic ground state among collinear orders", "method": {"name": "r²SCAN+U (U = 3 eV on Cu)", "program": "dft", "known_error": "It can choose the wrong order, or give one to a crystal that really has none, and on three antiferromagnets of divalent Cu in our tests, r²SCAN with a U made the strongest coupling 1.3 to 1.9 times the measured one. Its competing phases and elements may have used one too. Put on one zero, their energies agreed within 0.13 meV per atom in nine of ten, but about one magnetic run in fifty ended in another state."}, "notes": ["The moments are spins alone, and a site's is that within a sphere whose radius is about 0.4 of its atom's shortest bond.", "A label such as O3 counts that element's sites, in the structure's order.", "The values with spin–orbit coupling rest on a further run, with no atom moved and the spins started along c. All the others leave it out.", "In our tests on ten oxides and oxychlorides of divalent Cu, the gap in r²SCAN with a U missed measured ones by 0.4 eV on average, and was from 1.0 too narrow to 0.4 too wide.", "With a U, an order of the d orbitals can distort a crystal far more than it really does."], "caution": "Some of these results are doubtful; see the notes after them.", "structure": {"cell": {"a": 9.91, "b": 5.827, "c": 7.113, "beta": 92.14}, "sites": [["Ba", "2a", 0, 0, 0], ["Ba", "4i", 0.3355, 0, 0.3451], ["Cu", "2c", 0, 0, 0.5], ["Sb", "4i", 0.3297, 0, 0.8282], ["O", "2b", 0, 0.5, 0], ["O", "4e", 0.25, 0.25, 0], ["O", "4i", 0.1596, 0, 0.6764], ["O", "8j", 0.093, 0.2588, 0.3219]], "relaxed_in": "r²SCAN+U (U = 3 eV on Cu)", "starting_structure": "a calculated one from the Alexandria database"}, "values": {"magnetic_order": "antiferromagnetic", "kind_of_order_is_decided_in_this_method": true, "net_moment_μB_per_formula_unit": 0.0, "site_moments_μB": {"Cu": [0.75, -0.75], "O3": [0.04, -0.04]}, "with_spin_orbit": {"sizes_of_spin_moments_μB": {"Cu": 0.75}}, "without_it_on_the_same_k_points": {"sizes_of_spin_moments_μB": {"Cu": 0.75}}, "list_of_orders": [{"order": "the ground state's order (spins opposed in all of the Cu–Cu pairs at 5.75 Å and none at 7.11 Å)", "energy_meV_per_magnetic_atom": -11.9}, {"order": "spins opposed in all of the Cu–Cu pairs at 5.75 Å and all at 7.11 Å", "energy_meV_per_magnetic_atom": -11.7}, {"order": "spins opposed in half of the Cu–Cu pairs at 5.75 Å and all at 7.11 Å", "energy_meV_per_magnetic_atom": -9.7}, {"order": "spins opposed in half of the Cu–Cu pairs at 5.75 Å and none at 7.11 Å", "energy_meV_per_magnetic_atom": -9.1}, {"order": "parallel spins", "energy_meV_per_magnetic_atom": 0}]}, "ground_state": {"method": "r²SCAN+U", "program": "dft", "energy_above_hull_meV_per_atom": 7}, "notes_on_the_results": {"notes": ["By their coarse meshes of k-points, the list's energies can be several meV off.", "The crystal's relaxation began in space group P-3m1 with 15 atoms in the primitive cell, and didn't keep that symmetry.", "The crystal lies 7 meV per atom above another structure of this formula, one from the Materials Project in space group Cc.", "Spins are opposed in all of the Cu–Cu pairs at 5.75 Å and in none at 5.83 Å. The spins form alternating (100) layers, 5.0 Å apart.", "This is the lowest state found from seven collinear starts. The list's distances and energies, per Cu, are from rougher runs with fewer k-points, on the structure relaxed from parallel spins. With the full k-points, and relaxed only where that promised a gain, this state lies 11.9 meV per Cu below parallel spins. Relaxing this order promised next to no gain, so its structure is the one to which the parallel start relaxed. The list leaves out further states, from −1.8 up.", "The electrons with a U may settle in several states, and this is the lowest that a search found in this cell. The orbitals with a U have less symmetry than the starting structure, and the atoms were free to follow. A run that starts from free atoms' orbitals, with high parallel spins, ends instead in a metal. That lies 13 meV per atom above the lowest state that a search of the orbitals finds, with both on a starting guess that a learned potential had relaxed and DFT hadn't."]}}